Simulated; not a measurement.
{"formula": "Ca3AsN", "space_group": "Pnma", "property": "surface energy and band edges", "of": {"face": "(0 0 1)", "termination": "2 Ca, with Ca at 1.20 Å beneath it as cut"}, "method": {"name": "r²SCAN on a slab, with HSE06 for the band edges that are marked so", "program": "dft", "known_error": "In our tests on ten faces, ionisation energies were on average 0.4 eV off in HSE06 and 0.8 in r²SCAN, and up to 1.1 and 1.7 too low (MgO), and seven faces' affinities 0.3 and 0.4 eV off on average, and up to 0.9 and 1.2; the surface energy is untested."}, "notes": ["The band edges are the crystal's own, and leave out the face's states in the gap.", "The slab is bare and stoichiometric. A learned potential (PET-OMat) chose its cut and starting positions, from which r²SCAN relaxed it, with its middle held. A reconstruction may have been missed.", "The remaining notes are on the crystal's structure and ground state.", "The gap in r²SCAN is typically 20 to 30% too narrow, by our tests."], "caution": "Some of these results are doubtful; see the notes after them.", "values": {"surface_energy_J_per_m2": 0.9, "ionisation_energy_eV": 1.93, "electron_affinity_eV": 0.67, "ionisation_energy_hse06_eV": 2.13, "electron_affinity_hse06_eV": 0.43, "gap_at_face_eV": 0.7, "empty_surface_states_below_conduction_bottom_eV": 0.56, "tensile_surface_stress_averaged_over_directions_N_per_m": 0.7, "outer_atoms_move_out_from_slab_middle_A": {"Ca": -0.33}}, "structure": {"cell": {"a": 6.699, "b": 9.502, "c": 6.701}, "sites": [["Ca", "4c", 0.0062, 0.25, 0.0396], ["Ca", "8d", 0.2186, 0.0204, 0.7186], ["As", "4c", 0.4834, 0.25, -0.0019], ["N", "4a", 0, 0, 0]], "relaxed_in": "r²SCAN", "starting_structure": "a measured one from the Crystallography Open Database", "slab": {"atoms": 60, "thickness_A": 20.1, "surface_cell": {"a": 6.7, "b": 9.5, "gamma": 90.0}}}, "ground_state": {"method": "r²SCAN", "program": "dft", "energy_above_hull_meV_per_atom": 0, "magnetic_order": "none"}, "notes_on_the_results": {"notes": ["The lowest of the face's empty states lies only 1.23 eV under the vacuum level, and so may reach well outside the face.", "The surface stress isn't converged with thickness: a thinner slab gives 0.4 N/m.", "The cut breaks 9.4 Ca–As (3.10 to 3.38 Å) and 6.3 Ca–N (2.40 Å) bonds per nm², besides 9.4 Ca–As (3.61 to 3.77 Å) contacts, for the two new faces together."]}, "run_times": {"this_property": ["The learned potential PET-OMat, first guess at the structure, which DFT may not use (20 atoms): 10 s on 4 vCPUs (AMD EPYC).", "The learned potential PET-OMat, screening and relaxations of candidate slabs, 4 runs (at most 128 atoms): from 64 s (1 face) to 9.7 min (12 faces) on 16 vCPUs, summing to 14 min.", "r²SCAN relaxation in a fixed cell, 2 runs (40 atoms, 6 k-points, cell with vacuum): 73 s (6 steps) and 1.9 min (5 steps) on 4 vCPUs.", "r²SCAN relaxation in a fixed cell (80 atoms, 4 k-points, cell with vacuum, 5 steps): 76 s on 16 vCPUs (AMD EPYC).", "r²SCAN single point, 5 runs: from 16 s (20 atoms, 90 k-points) to 2.7 min (40 atoms, 15 k-points, cell with vacuum) on 4 vCPUs, summing to 4.7 min.", "r²SCAN single point (40 atoms, 15 k-points, cell with vacuum): 37 s on 16 vCPUs (AMD EPYC).", "r²SCAN single point (80 atoms, 9 k-points, cell with vacuum): 5 s on one H100 GPU.", "r²SCAN relaxation in a fixed cell, 3 runs (cell with vacuum): from 65 s (60 atoms, 12 k-points, 6 steps) to 2.2 min (120 atoms, 6 k-points, 5 steps) on 16 vCPUs (AMD EPYC), summing to 4.7 min.", "r²SCAN single point, 6 runs (cell with vacuum): from 35 s (60 atoms, 15 k-points) to 2.8 min (60 atoms, 81 k-points) on 16 vCPUs (AMD EPYC), summing to 7.5 min.", "r²SCAN single point, 3 runs: from 11 s (20 atoms, 3×3×3 k-mesh) to 55 s (40 atoms, 6 k-points, cell with vacuum) on 4 vCPUs (AMD EPYC), summing to 2.0 min.", "r²SCAN single point with band energies, 3 runs (bands at 14 k-points, cell with vacuum): from 83 s (60 atoms, 15 k-points) to 4.0 min (120 atoms, 9 k-points) on 16 vCPUs (AMD EPYC), summing to 6.8 min.", "r²SCAN single point with band energies, 2 runs (20 atoms, bands at 1 k-point): 12 s (3×3×3 k-mesh) and 18 s (32 k-points) on 4 vCPUs (AMD EPYC).", "HSE06 single point (20 atoms, 32 k-points): 28 s on 32 vCPUs (AMD EPYC).", "HSE06 single point, 3 runs (cell with vacuum): from 1.8 min (40 atoms, 6 k-points) to 4.8 min (80 atoms, 4 k-points) on 16 vCPUs (AMD EPYC), summing to 8.6 min.", "Together these used 13 vCPU-hours and 5 s of an H100.", "These runs were for 4 cuts of its faces together."]}}